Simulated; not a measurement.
{"formula": "KTl2VSe4", "space_group": "I-42m", "property": "orbital make-up of the electronic states", "method": {"name": "r²SCAN+rVV10, with Löwdin's projections of the states", "program": "our DFT code", "known_error": "In our tests on 61 crystals, our DFT code and VASP agreed within 0.05 eV on a centre and 1 point on a share nine times in ten, but another choice of orbitals often changes a share by 10 to 60% of itself, and typically moves a centre by 0.1 eV, or by 0.3 for an early metal's d and 0.7 for a metal's p."}, "notes": ["Our DFT code projects the states on free atoms' orbitals, made orthogonal by Löwdin's method, and our own script averages over energy, so counts and shares are approximate.", "A shell's centre is the mean energy of the middle 80% of its filled states, over all its element's atoms, and its marks are the means around their 10% and 90% points. Its count includes its share of the bonds, so a formally empty shell has one too.", "Energies are from the valence-band top, and states are counted down to −17 eV. A shell may have gaps between its marks, so its centre is a mean and needn't be a level. Weight in a distant band can pull a mark far out, and the centre too.", "The shares of the highest filled and the lowest empty state are means over any states that are degenerate with them. Those within 0.3 eV can differ, since a flatter band nearby can outweigh that state.", "The rest of the states lies in shells that aren't named, such as most elements' outer s, or in no orbital, as between the atoms. Most metals' empty p shells aren't projected on, so their neighbours' counts and shares take in part of that weight.", "These states are calculated without spin–orbit coupling, which would split Se 4p and Tl 6p.", "The remaining notes are on the crystal's structure and ground state.", "The gap in r²SCAN+rVV10 is typically 20 to 30% too narrow, by our tests."], "values": {"filled_shells": {"K 3p": {"electrons_per_atom": 6.0, "centre_eV": -13.31, "lower_mark_eV": -13.3, "upper_mark_eV": -13.1}, "Tl 6s": {"electrons_per_atom": 1.8, "centre_eV": -4.08, "lower_mark_eV": -5.5, "upper_mark_eV": -0.5}, "Tl 6p": {"electrons_per_atom": 1.1, "centre_eV": null, "lower_mark_eV": null, "upper_mark_eV": -0.8}, "V 3d": {"electrons_per_atom": 3.7, "centre_eV": -1.7, "lower_mark_eV": -4.4, "upper_mark_eV": -0.5}, "Se 4p": {"electrons_per_atom": 4.5, "centre_eV": -1.65, "lower_mark_eV": -3.4, "upper_mark_eV": -0.4}}, "shares_within_0.3_eV_of_the_valence_band_top_percent": {"Se 4p": 71, "Tl 6s": 14, "V 3d": 11, "Tl 6p": 2, "the rest": 2}, "shares_within_0.3_eV_of_the_conduction_band_bottom_percent": {"V 3d": 69, "Se 4p": 20, "Tl 6p": 6, "Tl 6s": 1, "the rest": 4}, "shares_of_the_highest_filled_state_percent": {"Se 4p": 73, "Tl 6s": 16, "V 3d": 6, "Tl 6p": 2, "the rest": 3}, "shares_of_the_lowest_empty_state_percent": {"V 3d": 71, "Se 4p": 16, "Tl 6p": 8, "the rest": 4}}, "structure": {"cell": {"a": 7.705, "c": 7.847}, "sites": [["K", "2a", 0, 0, 0], ["Tl", "4c", 0, 0.5, 0], ["V", "2b", 0, 0, 0.5], ["Se", "8i", 0.1749, 0.1749, 0.3395]], "relaxed_in": "r²SCAN+rVV10", "starting_structure": "a calculated one from the Open Quantum Materials Database"}, "ground_state": {"method": "r²SCAN+rVV10", "program": "our DFT code", "energy_above_hull_meV_per_atom": 4, "magnetic_order": "none"}, "notes_on_the_results": {"notes": ["Part of Tl 6p lies far down, among the s bands, which pull its lower mark down to −12.1 eV, and can pull its centre too, which comes out at −3.71 eV, so neither is given as a value.", "The highest energy at which K 3p holds most of the states is −13.25 eV, and the next band begins 0.60 eV above that."]}, "run_times": {"this_property": ["Our DFT code, r²SCAN+rVV10 single point with density of states (8 atoms, 5×5×5 k-mesh, 10×10×10 k-mesh for the density of states): 15 s on 16 vCPUs (AMD EPYC)."]}}